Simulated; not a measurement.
{"formula": "Ca6Se5S", "space_group": "C2/m", "property": "dielectric response", "method": {"name": "r²SCAN perturbation theory for the field, and r²SCAN+rVV10 finite displacements for the vibrations, at 0 K", "program": "dft", "known_error": "In our tests against measurements, in r²SCAN, electronic permittivities of main-group and closed-shell compounds were typically 4% too high (65 crystals), and static ones under 20 were 4% off (85, mostly measured at room temperature)."}, "notes": ["The indices and the reflectance, at normal incidence, hold well below the gap and above the vibrations, and the polarisability is by Clausius and Mossotti's relation.", "Tensors have x along a and y in the plane of a and b, and a Born tensor is that of the atom at its site's listed position, with a row for each direction of the field. An element's sites are numbered in the structure's order.", "The listed frequencies are harmonic, at Γ and transverse, with each degenerate set given once. Stability away from Γ wasn't calculated.", "The remaining notes are on the crystal's structure and ground state.", "The gap in r²SCAN+rVV10 is typically 20 to 30% too narrow, by our tests."], "values": {"static_permittivity": 10.8, "electronic_permittivity": 5.03, "ionic_permittivity": 5.78, "refractive_index": 2.24, "principal_refractive_indices": [2.243, 2.243, 2.243], "birefringence": 0.0, "reflectance_below_the_gap": 0.147, "electronic_polarisability_Å3_per_formula_unit": 41.5, "static_permittivity_tensor": [[10.8, 0, 0], [0, 10.8, 0], [0, 0, 10.8]], "electronic_permittivity_tensor": [[5.03, 0, 0], [0, 5.03, 0], [0, 0, 5.03]], "born_charges_e": [{"site": "Ca1", "mean": 2.33, "tensor": [[2.3, 0, 0.03], [0, 2.35, 0], [0.03, 0, 2.32]]}, {"site": "Ca2", "mean": 2.33, "tensor": [[2.34, 0.02, -0.01], [0.02, 2.32, 0.02], [-0.01, 0.02, 2.33]]}, {"site": "Se1", "mean": -2.31, "tensor": [[-2.3, 0, -0.02], [0, -2.31, 0], [-0.02, 0, -2.3]]}, {"site": "Se2", "mean": -2.3, "tensor": [[-2.31, 0, 0.01], [0, -2.3, 0], [0.01, 0, -2.3]]}, {"site": "Se3", "mean": -2.3}, {"site": "S", "mean": -2.45, "tensor": [[-2.45, 0, 0], [0, -2.45, 0], [0, 0, -2.46]]}], "infrared_active_frequencies_cm-1": [117, 121, 123, 132, 134, 139, 160, 167, 172, 181, 188, 198, 202, 211, 218, 218, 218, 219], "permittivity_that_each_adds": [0.0, 0.0, 0.0, 0.01, 0.01, 0.1, 0.42, 0.49, 0.39, 0.35, 0.62, 0.98, 0.9, 0.65, 0.38, 0.0, 0.32, 0.16], "other_optical_frequencies_cm-1": [114, 116, 118, 119, 144, 149, 155, 156, 172, 177, 197, 208, 214, 220, 264], "highest_polar_longitudinal_frequency_cm-1": 288}, "structure": {"cell": {"a": 7.19, "b": 12.452, "c": 7.188, "beta": 109.48}, "sites": [["Ca", "4i", 0.2551, 0, 0.7468], ["Ca", "8j", 0.246, 0.3364, 0.7471], ["Se", "2a", 0, 0, 0], ["Se", "4g", 0, 0.3324, 0], ["Se", "4h", 0, 0.1667, 0.5], ["S", "2d", 0, 0.5, 0.5]], "relaxed_in": "r²SCAN+rVV10", "starting_structure": "a calculated one from the Alexandria database"}, "ground_state": {"method": "r²SCAN+rVV10", "program": "dft", "energy_above_hull_meV_per_atom": 5, "magnetic_order": "none"}, "notes_on_the_results": {"notes": ["Of the 5.78 that the ions add to the mean permittivity, 0.98 comes from the vibration at 198 cm⁻¹ (kinetic energy 71% Ca and 27% Se), 0.90 from that at 202 cm⁻¹ (72% Ca and 26% Se) and 0.65 from that at 211 cm⁻¹ (66% Ca and 30% S). The lowest vibration that adds 0.1 or more is at 160 cm⁻¹ (53% Ca, 37% Se and 10% S), and adds 0.42. The polar vibrations' mean frequency, weighted by what each adds and taken over inverse squares, is 190 cm⁻¹.", "The lowest optical vibration's kinetic energy is 74% Se and 26% Ca, and the highest one's 100% Ca.", "The structure's symmetry forbids piezoelectricity."]}, "run_times": {"this_property": ["r²SCAN+rVV10 finite-difference Γ-point phonons with their ground state (12 atoms, 36 k-points): 55 s on 16 vCPUs (AMD EPYC).", "r²SCAN DFPT permittivity and Born charges with their ground state (12 atoms, 36 k-points, further k-points of its own for the field's response): 36 s on 16 vCPUs (AMD EPYC).", "Together these used 24 vCPU-minutes."]}}